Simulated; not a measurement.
{"formula": "BaTiO3", "space_group": "R3m", "property": "Seebeck coefficient against doping and temperature", "of": {"carriers": "electrons"}, "method": {"name": "Boltzmann equation at a constant relaxation time, on r²SCAN's bands with spin–orbit coupling", "program": "The DFT code and BoltzTraP2 26.3.1", "known_error": "In our only tests with gaps over 1 eV in r²SCAN, on three oxides and TiCoSb, whose gaps reach 2.2 eV, it fell short of all 14 measured coefficients, typically by a third."}, "notes": ["BoltzTraP2 interpolated the bands from 316 k-points that symmetry leaves distinct, and misses further points near the edges by about 1 meV.", "Each mass is that of one parabolic band with as many electrons and the same conductivity or Seebeck coefficient.", "The values without an axis are for grains of all orientations side by side.", "While one sign of carrier conducts, the coefficient depends on how the relaxation time changes with energy, and not on its length. The second set of values has scattering in proportion to the density of states, which in doped crystals missed measurements by more, nearly always falling short, and sometimes had the wrong sign.", "Doping only moves the Fermi level in the static crystal's bands, which is crude at 10²¹ per cm³. Phonon drag and polarons are left out, and whether the crystal can be so doped or so heated isn't calculated.", "The remaining notes are on the crystal's structure and ground state.", "The gap in r²SCAN is typically 20 to 30% too narrow, by our tests."], "caution": "Some of these results are doubtful; see the notes after them.", "structure": {"cell": {"a": 5.68, "c": 6.994}, "sites": [["Ba", "3a", 0, 0, 0], ["Ti", "3a", 0, 0, 0.4866], ["O", "9b", 0.1635, 0.8365, 0.3496]], "relaxed_in": "r²SCAN", "starting_structure": "a measured one from the Crystallography Open Database"}, "values": {"net_doping_per_cm3": [1e+18, 1e+19, 1e+20, 1e+21], "seebeck_coefficient_microvolt_per_K": {"300 K": [-662, -464, -272, -118], "600 K": [-770, -572, -376, -192], "900 K": [-823, -625, -427, -234]}, "seebeck_coefficient_with_scattering_by_density_of_states_microvolt_per_K": {"300 K": [-592, -395, -207, -65], "600 K": [-702, -504, -309, -143], "900 K": [-771, -573, -376, -196]}, "seebeck_coefficient_by_axis_microvolt_per_K": {"a": {"300 K": [-671, -473, -279, -118], "600 K": [-774, -576, -379, -193], "900 K": [-825, -627, -429, -236]}, "c": {"300 K": [-648, -451, -261, -116], "600 K": [-765, -567, -371, -190], "900 K": [-819, -621, -424, -232]}}, "conductivity_over_relaxation_time_1e18_per_ohm_m_s": {"300 K": [0.016, 0.16, 1.6, 16], "600 K": [0.016, 0.16, 1.6, 16], "900 K": [0.016, 0.16, 1.6, 16]}, "conductivity_over_relaxation_time_by_axis_1e18_per_ohm_m_s": {"a": {"300 K": [0.014, 0.14, 1.4, 15], "600 K": [0.015, 0.15, 1.5, 15], "900 K": [0.015, 0.15, 1.5, 15]}, "c": {"300 K": [0.019, 0.19, 1.9, 18], "600 K": [0.019, 0.19, 1.9, 18], "900 K": [0.018, 0.18, 1.8, 18]}}, "fermi_level_above_the_conduction_band_bottom_eV": {"300 K": [-0.13, -0.07, 0.0, 0.1], "600 K": [-0.32, -0.2, -0.08, 0.07], "900 K": [-0.53, -0.35, -0.17, 0.03]}, "conductivity_mass_in_electron_masses": {"300 K": [1.8, 1.8, 1.8, 1.7], "600 K": [1.7, 1.7, 1.7, 1.7], "900 K": [1.7, 1.7, 1.7, 1.7]}, "seebeck_mass_in_electron_masses": {"300 K": [3.7, 3.7, 3.8, 4.4], "600 K": [4.3, 4.3, 4.3, 4.5], "900 K": [4.3, 4.3, 4.3, 4.3]}, "highest_power_factor_over_relaxation_time_1e10_W_per_m_K2_s": {"300 K": 22, "600 K": 60, "900 K": 90}, "doping_at_that_power_factor_per_cm3": {"300 K": 1e+21, "600 K": 1e+21, "900 K": 1e+21}, "seebeck_coefficient_at_that_power_factor_microvolt_per_K": {"300 K": -118, "600 K": -192, "900 K": -234}, "gap_of_these_bands_eV": 2.85}, "ground_state": {"method": "r²SCAN", "program": "dft", "energy_above_hull_meV_per_atom": 0, "magnetic_order": "none"}, "notes_on_the_results": {"notes": ["The bands have a gap of 2.85 eV, against a gap of 2.87 eV without spin–orbit coupling.", "Within 0.3 eV of their bottom, the conduction bands have minima at Γ (one valley, shared by 2 bands) and at Γ (one valley, 0.17 eV higher).", "The highest power factor is sought among the dopings of 10¹⁷ to 10²¹ per cm³ that give the coefficient the carriers' own sign, and leave the Fermi level within 0.5 eV of the gap. At 300, 600 and 900 K it is still rising at one of those limits."]}, "run_times": {"this_property": ["r²SCAN+SOC single point with band energies (5 atoms, 128 k-points, bands at 85 k-points): 41 s on 4 vCPUs (AMD EPYC).", "r²SCAN+SOC single point with band energies (5 atoms, 128 k-points, bands at 271 k-points): 16 s on 16 vCPUs (AMD EPYC).", "BoltzTraP2, band interpolation and Boltzmann transport (5 atoms, 14 bands, 316 irreducible k-points): 9 s on 4 vCPUs (AMD EPYC).", "BoltzTraP2, band interpolation and search for valleys (5 atoms, 14 bands, 316 irreducible k-points): 4 s on 4 vCPUs (AMD EPYC).", "Together these used 7.9 vCPU-minutes."]}}